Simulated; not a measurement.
{"formula": "Y2ZnGa8", "space_group": "P4/mmm", "property": "relaxed structure and formation energy", "method": {"name": "r²SCAN", "program": "dft", "known_error": "On alloys and other crystals with few anions or none in our tests, it missed measured formation enthalpies by 0.05 eV per atom and volumes by 1.5% on average. Its competing phases and elements may have used any of our builds. Put on one zero, their energies agreed within 0.13 meV per atom in nine of ten, but about one magnetic run in fifty ended in another state."}, "notes": ["A learned potential took the relaxation's first steps, and DFT finished it. No distortion of lower symmetry was looked for, except any that an order of spins or orbitals brings, so the crystal may be unstable against one.", "The hull is built from a list of measured and predicted phases of these elements, in the same method. Most of those were relaxed by a learned potential and then loosely by DFT, which in a few left the potential's cell as it was.", "In our tests the cohesive energies of 22 transition metals missed by 0.4 eV per atom on average, and a compound carries its elements' errors in proportion.", "The states at the Fermi level are averaged over about 0.1 eV.", "A label such as Ga1 counts that element's sites, in the structure's order.", "The formation energy is relative to hcp Y (ferromagnetic in r²SCAN, unlike the real metal; the moments lower that metal by about 40 meV per Y atom), hcp Zn and α-Ga.", "Our list of phases has no other structure of this formula, so none was compared."], "structure": {"cell": {"a": 4.373, "c": 10.918}, "sites": [["Y", "2g", 0, 0, 0.311], ["Zn", "1a", 0, 0, 0], ["Ga", "2e", 0, 0.5, 0.5], ["Ga", "2h", 0.5, 0.5, 0.3026], ["Ga", "4i", 0, 0.5, 0.125]], "relaxed_in": "r²SCAN", "before_relaxation": {"source": "a calculated one from the Alexandria database", "space_group": "P4/mmm", "cell": {"a": 4.424, "c": 11.029}, "sites": [["Y", "2g", 0, 0, 0.3089], ["Zn", "1a", 0, 0, 0], ["Ga", "2e", 0, 0.5, 0.5], ["Ga", "2h", 0.5, 0.5, 0.3038], ["Ga", "4i", 0, 0.5, 0.126]]}}, "values": {"formation_energy_eV_per_atom": -0.357, "energy_above_hull_meV_per_atom": 88, "cohesive_energy_eV_per_atom": 3.3, "band_gap_eV": 0.0, "states_at_fermi_level_per_eV_per_atom": 0.33, "unenhanced_sommerfeld_coefficient_mJ_per_K2_per_mol_of_atoms": 0.78, "density_g_per_cm3": 6.37, "volume_Å3_per_atom": 18.98, "magnetic_order": "none", "dimensions_of_bonding": 3, "is_polar": false, "nearest_neighbours_Å": {"Zn–Ga": 2.58, "Ga–Ga": 2.73, "Y–Ga": 2.98}, "neighbours": {"Y": "12 Ga (4 at 2.98, 4 at 3.01 and 4 at 3.09 Å)", "Zn": "8 Ga at 2.58 Å [cube]", "Ga1": "4 Y at 3.01 Å and 8 Ga (4 at 3.07 and 4 at 3.09 Å) [cuboctahedron]", "Ga2": "8 Ga (4 at 2.92 and 4 at 3.07 Å) and 4 Y at 3.09 Å [cuboctahedron]", "Ga3": "2 Zn at 2.58 Å, 7 Ga (1 at 2.73, 2 at 2.92 and 4 at 3.09 Å) and 2 Y at 2.98 Å"}, "shortest_distances_of_other_pairs_Å": {"Y–Zn": 3.4}, "lowest_mixture_of_other_formulas": [{"formula": "YGa6", "space_group": "P4/nbm", "share_of_atoms": 0.573, "formation_energy_eV_per_atom": -0.345, "structure_is_from": "the Materials Project"}, {"formula": "YZn2Ga2", "space_group": "I4/mmm", "share_of_atoms": 0.227, "formation_energy_eV_per_atom": -0.524, "structure_is_by_analogy": true}, {"formula": "Y3Ga8", "space_group": "C2/m", "share_of_atoms": 0.2, "formation_energy_eV_per_atom": -0.64, "structure_is_by_analogy": true}], "energy_above_that_mixture_meV_per_atom": 88}, "notes_on_the_results": {"notes": ["No moments survive from a start with parallel spins."]}, "run_times": {"relaxation_and_ground_state": ["The learned potential PET-MAD, first guess at the structure, which DFT may not use (11 atoms): 11 s on 4 vCPUs (AMD EPYC).", "r²SCAN single point, 4 runs (11 atoms): from 8 s (144 k-points, light settings) to 15 s (432 k-points) on 4 vCPUs, summing to 49 s.", "r²SCAN relaxation, 2 runs (11 atoms): 9 s (196 k-points, 6 steps) and 12 s (432 k-points, 4 steps) on 16 vCPUs (AMD EPYC).", "r²SCAN single point with band energies (11 atoms, 256 k-points, bands at 121 k-points): 9 s on 16 vCPUs (AMD EPYC).", "Together these used 12 vCPU-minutes."]}}